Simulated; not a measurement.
{"formula": "K5PdO2I", "space_group": "P4/mmm", "property": "orbital make-up of the electronic states", "method": {"name": "r²SCAN+rVV10, with Löwdin's projections of the states", "program": "our DFT code", "known_error": "In our tests on 61 crystals, our DFT code and VASP agreed within 0.05 eV on a centre and 1 point on a share nine times in ten, but another choice of orbitals often changes a share by 10 to 60% of itself, and typically moves a centre by 0.1 eV, or by 0.3 for an early metal's d and 0.7 for a metal's p."}, "notes": ["Our DFT code projects the states on free atoms' orbitals, made orthogonal by Löwdin's method, and our own script averages over energy, so counts and shares are approximate.", "A shell's centre is the mean energy of the middle 80% of its filled states, over all its element's atoms, and its marks are the means around their 10% and 90% points. Its count includes its share of the bonds, so a formally empty shell has one too.", "What a shell has below the lowest energy that is counted, as in the 2s bands of N, O and F, is left out, so its count can be short.", "Energies are from the valence-band top, and states are counted down to −12 eV, or −17 for K 3p. A shell may have gaps between its marks, so its centre is a mean and needn't be a level. Weight in a distant band can pull a mark far out, and the centre too.", "The shares of the highest filled and the lowest empty state are means over any states that are degenerate with them. Those within 0.3 eV can differ, since a flatter band nearby can outweigh that state.", "These states are calculated without spin–orbit coupling, which would split I 5p."], "caution": "Some of these results are doubtful; see the notes after them.", "values": {"filled_shells": {"K 3p": {"electrons_per_atom": 5.9, "centre_eV": -14.68, "lower_mark_eV": -15.0, "upper_mark_eV": -14.2}, "Pd 4d": {"electrons_per_atom": 9.2, "centre_eV": -1.55, "lower_mark_eV": -3.2, "upper_mark_eV": -0.1}, "O 2p": {"electrons_per_atom": 5.3, "centre_eV": -2.05, "lower_mark_eV": -3.5, "upper_mark_eV": -0.2}, "I 5p": {"electrons_per_atom": 5.6, "centre_eV": -4.55, "lower_mark_eV": -4.7, "upper_mark_eV": -4.3}}, "shares_within_0.3_eV_of_the_valence_band_top_percent": {"Pd 4d": 51, "O 2p": 43, "the rest": 5}, "shares_within_0.3_eV_of_the_conduction_band_bottom_percent": {"O 2p": 8, "Pd 4d": 3, "I 5p": 1, "the rest": 88}, "shares_of_the_highest_filled_state_percent": {"O 2p": 52, "Pd 4d": 45, "the rest": 3}, "shares_of_the_lowest_empty_state_percent": {"O 2p": 9, "the rest": 91}}, "structure": {"cell": {"a": 5.258, "c": 9.185}, "sites": [["K", "1a", 0, 0, 0], ["K", "4i", 0, 0.5, 0.2921], ["Pd", "1b", 0, 0, 0.5], ["O", "2g", 0, 0, 0.2752], ["I", "1c", 0.5, 0.5, 0]], "relaxed_in": "r²SCAN+rVV10", "starting_structure": "a calculated one from the Alexandria database"}, "ground_state": {"method": "r²SCAN+rVV10", "program": "our DFT code", "energy_above_hull_meV_per_atom": 47, "magnetic_order": "none"}, "notes_on_the_results": {"notes": ["The highest energy at which K 3p holds most of the states is −13.94 eV, and the next band begins 9.05 eV above that.", "The rest of the states lies in shells that aren't named, such as most elements' outer s, or in no orbital, as between the atoms. At the conduction-band bottom it is so large that the named shells are a poor description. Most metals' empty p shells aren't projected on, so their neighbours' counts and shares take in part of that weight.", "The remaining notes are on the crystal's structure and ground state.", "In our tests on compounds of Rh, Ir, Pd, Pt or Au with oxygen or a halogen, so narrow a gap in r²SCAN+rVV10 was typically 45 to 65% narrower than HSE06's, which may itself be too wide."]}, "run_times": {"this_property": ["Our DFT code, r²SCAN+rVV10 single point with density of states (9 atoms, 144 k-points, 726-point k-mesh for the density of states): 21 s on 16 vCPUs (Intel Xeon)."]}}